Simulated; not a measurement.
{"series": "Exchange of hydroxide, oxide or water for H₄SiO₄, to give M(III) with 1 × silicate, at a net charge of 0", "what_changes": "the element M", "about": "These values are gathered from the members' own records, and the series may have further members that aren't given here. A pair of members is compared in the methods that have both. The methods disagree on it if two put it in opposite orders, each by more than any stated margin, and it's otherwise too close to tell if one is within that margin. Signs are counted likewise. A percentage is null where the mean size is within the margin. Agreement between methods doesn't show that they're right.", "quantities": [{"quantity": "log₁₀ K of exchange, with 12 outer waters", "methods_and_checks": ["Single points in def2-TZVPD and SMD water, with any CCSD(T) in a local approximation (DLPNO) and near its basis limit, on B3LYP-D4's structures and vibrations of the lowest forms that a learned potential proposed, at 25 °C. Any CCSD(T) has ωB97M-V's outer waters. All methods share their arrangements, which scatter by about 6 kJ/mol a solute, so small differences between members may be chance. We found too few measured constants of this sort to check it. As a rough guide, this is the check of our binding constants. Against 553 binding constants that were measured, or follow from measured constants, ωB97M-V's values with 12 outer waters were 2.5 powers of ten off on average (50% of their mean size), with a mean error of +1.8."], "members": [{"member": "B", "note": "[B(OH)₃] + H₄SiO₄ ⇌ [B(H₃SiO₄)(OH)₂] + H₂O.", "ωB97M-V": 0.3, "PBE0-D3(BJ)": 0.0, "r²SCAN-D4": 0.0, "CCSD(T)": 0.5}, {"member": "As", "note": "[As(OH)₃] + H₄SiO₄ ⇌ [As(H₃SiO₄)(OH)₂] + H₂O. Its record lists a doubt.", "ωB97M-V": 0.9, "PBE0-D3(BJ)": 0.5, "r²SCAN-D4": -0.2, "CCSD(T)": 0.9}, {"member": "Sb", "note": "[Sb(OH)₃] + H₄SiO₄ ⇌ [Sb(H₃SiO₄)(OH)₂] + H₂O.", "ωB97M-V": 1.7, "PBE0-D3(BJ)": 0.9, "r²SCAN-D4": 0.0, "CCSD(T)": 1.4}], "agreement": {"margin": 0.5, "all methods": {"on_each_member's_sign": {"agree": 0, "disagree": 0, "too_close_to_tell": 3}, "on_each_pair's_order": {"agree": 0, "disagree": 0, "too_close_to_tell": 3}}, "PBE0-D3(BJ) against ωB97M-V": {"on_each_member's_sign": {"agree": 1, "disagree": 0, "too_close_to_tell": 2}, "on_each_pair's_order": {"agree": 1, "disagree": 0, "too_close_to_tell": 2}, "mean_difference": -0.5, "mean_absolute_difference_as_percent_of_the_mean_size": 51.7, "mean_absolute_difference_in_changes_between_members_as_percent_of_their_mean_size": 35.7}, "r²SCAN-D4 against ωB97M-V": {"on_each_member's_sign": {"agree": 0, "disagree": 0, "too_close_to_tell": 3}, "on_each_pair's_order": {"agree": 0, "disagree": 0, "too_close_to_tell": 3}, "mean_difference": -1.03, "mean_absolute_difference_as_percent_of_the_mean_size": 106.9, "mean_absolute_difference_in_changes_between_members_as_percent_of_their_mean_size": 100.0}, "CCSD(T) against ωB97M-V": {"on_each_member's_sign": {"agree": 2, "disagree": 0, "too_close_to_tell": 1}, "on_each_pair's_order": {"agree": 1, "disagree": 0, "too_close_to_tell": 2}, "mean_difference": -0.0333, "mean_absolute_difference_as_percent_of_the_mean_size": 17.2, "mean_absolute_difference_in_changes_between_members_as_percent_of_their_mean_size": 35.7}}}, {"quantity": "log₁₀ K of exchange, with no outer waters", "methods_and_checks": ["Single points in def2-TZVPD and SMD water, with any CCSD(T) in a local approximation (DLPNO) and near its basis limit, on B3LYP-D4's structures and vibrations of the lowest forms that a learned potential proposed, at 25 °C. Each species' form was chosen by ωB97M-V, allowing for outer waters, and so needn't be its lowest without them, or in another method. We found too few measured constants of this sort to check it. As a rough guide, this is the check of our binding constants. Against 553 binding constants that were measured, or follow from measured constants, ωB97M-V's values with no outer waters were 9.3 powers of ten off on average (185% of their mean size), with a mean error of +9.3."], "members": [{"member": "B", "note": "[B(OH)₃] + H₄SiO₄ ⇌ [B(H₃SiO₄)(OH)₂] + H₂O.", "ωB97M-V": -1.6, "PBE0-D3(BJ)": -1.7, "r²SCAN-D4": -1.6, "LC-ωPBE-D3(BJ)": -1.6, "CCSD(T)": -1.4}, {"member": "As", "note": "[As(OH)₃] + H₄SiO₄ ⇌ [As(H₃SiO₄)(OH)₂] + H₂O. Its record lists a doubt.", "ωB97M-V": -0.9, "PBE0-D3(BJ)": -1.1, "r²SCAN-D4": -1.4, "LC-ωPBE-D3(BJ)": -1.0, "CCSD(T)": -0.9}, {"member": "Sb", "note": "[Sb(OH)₃] + H₄SiO₄ ⇌ [Sb(H₃SiO₄)(OH)₂] + H₂O.", "ωB97M-V": 0.4, "PBE0-D3(BJ)": 0.4, "r²SCAN-D4": 0.1, "LC-ωPBE-D3(BJ)": 0.5, "CCSD(T)": 0.1}], "agreement": {"margin": 0.5, "all methods": {"on_each_member's_sign": {"agree": 2, "disagree": 0, "too_close_to_tell": 1}, "on_each_pair's_order": {"agree": 2, "disagree": 0, "too_close_to_tell": 1}}, "PBE0-D3(BJ) against ωB97M-V": {"on_each_member's_sign": {"agree": 2, "disagree": 0, "too_close_to_tell": 1}, "on_each_pair's_order": {"agree": 3, "disagree": 0}, "mean_difference": -0.1, "mean_absolute_difference_as_percent_of_the_mean_size": 10.3, "mean_absolute_difference_in_changes_between_members_as_percent_of_their_mean_size": 10.0}, "r²SCAN-D4 against ωB97M-V": {"on_each_member's_sign": {"agree": 2, "disagree": 0, "too_close_to_tell": 1}, "on_each_pair's_order": {"agree": 2, "disagree": 0, "too_close_to_tell": 1}, "mean_difference": -0.267, "mean_absolute_difference_as_percent_of_the_mean_size": 27.6, "mean_absolute_difference_in_changes_between_members_as_percent_of_their_mean_size": 25.0}, "LC-ωPBE-D3(BJ) against ωB97M-V": {"on_each_member's_sign": {"agree": 2, "disagree": 0, "too_close_to_tell": 1}, "on_each_pair's_order": {"agree": 3, "disagree": 0}, "mean_difference": 0.0, "mean_absolute_difference_as_percent_of_the_mean_size": 6.9, "mean_absolute_difference_in_changes_between_members_as_percent_of_their_mean_size": 10.0}, "CCSD(T) against ωB97M-V": {"on_each_member's_sign": {"agree": 2, "disagree": 0, "too_close_to_tell": 1}, "on_each_pair's_order": {"agree": 2, "disagree": 0, "too_close_to_tell": 1}, "mean_difference": -0.0333, "mean_absolute_difference_as_percent_of_the_mean_size": 17.2, "mean_absolute_difference_in_changes_between_members_as_percent_of_their_mean_size": 25.0}}}, {"quantity": "the product's shortest bond from the centre to that ligand, in Å", "methods_and_checks": ["B3LYP-D4 in C-PCM water, with no outer waters. Each species' form was chosen by ωB97M-V, allowing for outer waters, and so needn't be its lowest without them, or in another method."], "members": [{"member": "B", "note": "In [B(H₃SiO₄)(OH)₂].", "B3LYP-D4": 1.374}, {"member": "As", "note": "In [As(H₃SiO₄)(OH)₂].", "B3LYP-D4": 1.813}, {"member": "Sb", "note": "In [Sb(H₃SiO₄)(OH)₂].", "B3LYP-D4": 2.02}]}]}